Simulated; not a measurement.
{"formula": "LaY2Cu4Ga2", "space_group": "C2/m", "property": "Bader charges", "method": {"name": "r²SCAN, with Bader's analysis of the density", "program": "our DFT code", "known_error": "In our tests on over 100 crystals, our DFT code's and VASP's mean charges of an element differed by 0.01 e in the median, and by about 0.3 e at most, in perchlorates, where our DFT code's match a calculation with all the electrons."}, "notes": ["Sites are numbered by element in the order of the structure's list, and are given only where an element's atoms differ by 0.05 e or more.", "A Bader charge is not an oxidation state: in a salt it's usually smaller, and in an alloy it also counts how the atoms share the space.", "Our own script averages the atoms' charges, and gives any maximum of the density on a bond between two like atoms of a non-metal or metalloid to those atoms.", "Electrons between the atoms, as in an electride, count as an atom's unless the density has a maximum there."], "structure": {"cell": {"a": 10.276, "b": 4.168, "c": 8.305, "beta": 99.87}, "sites": [["La", "2a", 0, 0, 0], ["Y", "4i", 0.3762, 0, 0.6183], ["Cu", "4i", 0.084, 0, 0.6319], ["Cu", "4i", 0.27, 0, 0.9205], ["Ga", "4i", 0.3149, 0, 0.2335]], "relaxed_in": "r²SCAN", "starting_structure": "a calculated one from the Open Quantum Materials Database"}, "values": {"mean_charges_e": {"La": 1.33, "Y": 1.57, "Cu": -0.77, "Ga": -0.7}, "charges_of_unlike_sites_e": {"Cu1": -0.93, "Cu2": -0.61}, "mean_basin_volumes_Å3": {"La": 23.9, "Y": 17.0, "Cu": 18.4, "Ga": 21.8}}, "ground_state": {"method": "r²SCAN", "program": "our DFT code", "energy_above_hull_meV_per_atom": 51, "magnetic_order": "none"}, "run_times": {"this_property": ["Our DFT code, r²SCAN single point with Bader charges (9 atoms, 480 k-points): 12 s on 16 vCPUs (AMD EPYC)."]}}